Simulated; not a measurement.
{"formula": "CoAsS", "space_group": "Pmn2_1", "property": "Seebeck coefficient against doping and temperature", "of": {"carriers": "electrons"}, "method": {"name": "Boltzmann equation at a constant relaxation time, on HSE06's bands with spin–orbit coupling, as our own script fitted them to its levels and r²SCAN's", "program": "The DFT code and BoltzTraP2 26.3.1", "known_error": "In our tests on five undoped semimetals at 300 K, it had the wrong sign in two, and missed the measured coefficients by 8 to 79 μV/K, while it gave another, Fe₂VAl, a false gap of about 1 eV. In later tests with the DFT code on ScAs and WSi₂, whose bands overlap by over 1 eV, it had the right signs, and missed their small coefficients by up to 7 μV/K. In our tests on 16 doped crystals with gaps under 1 eV in r²SCAN, it missed 66 measured coefficients by 20 μV/K in the median, and nine in ten by under 70."}, "notes": ["BoltzTraP2 interpolated the bands from 453 k-points that symmetry leaves distinct, and misses further points near the edges by about 2 meV.", "Each mass is that of one parabolic band with as many electrons and the same conductivity or Seebeck coefficient. Those are of the electrons alone, and count the undoped crystal's own among them.", "The values without an axis are for grains of all orientations side by side.", "While one sign of carrier conducts, the coefficient depends on how the relaxation time changes with energy, and not on its length. The second set of values has scattering in proportion to the density of states, which in doped crystals missed measurements by more, nearly always falling short, and sometimes had the wrong sign.", "Doping only moves the Fermi level in the static crystal's bands, which is crude at 10²¹ per cm³. Phonon drag and polarons are left out, and whether the crystal can be so doped or so heated isn't calculated."], "caution": "Some of these results are doubtful; see the notes after them.", "values": {"net_doping_per_cm3": [1e+18, 1e+19, 1e+20, 1e+21], "seebeck_coefficient_microvolt_per_K": {"300 K": [-478, -289, -146, -71], "600 K": [-626, -433, -253, -136], "900 K": [-153, -514, -343, -190]}, "seebeck_coefficient_with_scattering_by_density_of_states_microvolt_per_K": {"300 K": [-386, -194, -70, -4], "600 K": [-502, -312, -139, -27], "900 K": [214, -346, -205, -65]}, "seebeck_coefficient_by_axis_microvolt_per_K": {"a": {"300 K": [-478, -289, -149, -62], "600 K": [-625, -434, -253, -132], "900 K": [48, -501, -344, -193]}, "b": {"300 K": [-481, -291, -145, -69], "600 K": [-626, -432, -252, -134], "900 K": [-258, -517, -340, -187]}, "c": {"300 K": [-476, -287, -143, -82], "600 K": [-628, -434, -255, -141], "900 K": [-310, -524, -345, -190]}}, "conductivity_over_relaxation_time_1e18_per_ohm_m_s": {"300 K": [0.037, 0.36, 3.3, 28], "600 K": [0.032, 0.31, 3.0, 26], "900 K": [0.066, 0.28, 2.7, 24]}, "conductivity_over_relaxation_time_by_axis_1e18_per_ohm_m_s": {"a": {"300 K": [0.032, 0.31, 2.8, 25], "600 K": [0.028, 0.28, 2.7, 23], "900 K": [0.077, 0.25, 2.4, 21]}, "b": {"300 K": [0.042, 0.41, 3.7, 31], "600 K": [0.036, 0.36, 3.4, 29], "900 K": [0.066, 0.31, 3.0, 27]}, "c": {"300 K": [0.037, 0.36, 3.2, 28], "600 K": [0.031, 0.31, 3.0, 26], "900 K": [0.055, 0.28, 2.7, 24]}}, "undoped_seebeck_coefficient_microvolt_per_K": {"600 K": 266, "900 K": 186}, "undoped_seebeck_coefficient_with_scattering_by_density_of_states_microvolt_per_K": {"600 K": 488, "900 K": 392}, "undoped_seebeck_coefficient_by_axis_microvolt_per_K": {"a": {"600 K": 464, "900 K": 340}, "b": {"600 K": 156, "900 K": 78}, "c": {"600 K": 44, "900 K": 27}}, "undoped_conductivity_over_relaxation_time_1e18_per_ohm_m_s": {"600 K": 0.0027, "900 K": 0.07}, "undoped_conductivity_over_relaxation_time_by_axis_1e18_per_ohm_m_s": {"a": {"600 K": 0.0036, "900 K": 0.096}, "b": {"600 K": 0.0026, "900 K": 0.064}, "c": {"600 K": 0.0019, "900 K": 0.05}}, "undoped_carriers_of_each_sign_per_cm3": {"600 K": 2.7e+16, "900 K": 7.8e+17}, "fermi_level_above_the_conduction_band_bottom_eV": {"300 K": [-0.08, -0.01, 0.07, 0.25], "600 K": [-0.23, -0.11, 0.03, 0.22], "900 K": [-0.39, -0.23, -0.05, 0.17]}, "conductivity_mass_in_electron_masses": {"300 K": [0.76, 0.78, 0.86, 1.0], "600 K": [0.9, 0.9, 0.93, 1.1], "900 K": [1.0, 1.0, 1.0, 1.2]}, "seebeck_mass_in_electron_masses": {"300 K": [0.89, 0.93, 1.3, 2.4], "600 K": [1.4, 1.5, 1.6, 2.6], "900 K": [2.1, 2.1, 2.2, 2.9]}, "highest_power_factor_over_relaxation_time_1e10_W_per_m_K2_s": {"300 K": 14, "600 K": 48, "900 K": 87}, "doping_at_that_power_factor_per_cm3": {"300 K": 1e+21, "600 K": 1e+21, "900 K": 1e+21}, "seebeck_coefficient_at_that_power_factor_microvolt_per_K": {"300 K": -71, "600 K": -136, "900 K": -190}, "with_a_coefficient_of_at_least_100_microvolt_per_K": {"highest_power_factor_over_relaxation_time_1e10_W_per_m_K2_s": {"300 K": 7.5}, "doping_at_that_power_factor_per_cm3": {"300 K": 2e+20}, "seebeck_coefficient_at_that_power_factor_microvolt_per_K": {"300 K": -110}}, "gap_of_these_bands_eV": 0.78}, "structure": {"cell": {"a": 3.467, "b": 4.585, "c": 5.546}, "sites": [["Co", "2a", 0, 0.2388, 0], ["As", "2a", 0, 0.4585, 0.3758], ["S", "2a", 0, 0.0512, 0.6258]], "relaxed_in": "r²SCAN", "starting_structure": "a measured one from the Crystallography Open Database"}, "ground_state": {"method": "r²SCAN", "program": "dft", "energy_above_hull_meV_per_atom": 0, "magnetic_order": "none"}, "notes_on_the_results": {"notes": ["The bands are r²SCAN's, corrected by a fit to HSE06's own levels at 82 k-points. Near the edges the fit misses a point that is left out of it by about 17 meV, on average.", "The bands have a gap of 0.78 eV, against a gap of 0.06 eV in r²SCAN with spin–orbit coupling. HSE06 was made self-consistent on a thin k-mesh, which can widen a narrow gap by about 0.05 eV.", "Within 0.3 eV of their bottom, the conduction bands have minima at the zone-boundary point k = (0.5, 0, 0.5) (one valley), at the zone-boundary point k = (0.5, 0, 0.5) (one valley, 0.05 eV higher), at a point near k = (0.22, 0.5, 0) (2 valleys, with one spin, 0.21 eV higher) and at a point near k = (0.22, 0.5, 0) (2 valleys, with one spin, 0.23 eV higher). Here k is in the reciprocal axes of the conventional cell. Valleys with a barrier of under 15 meV between them count as one. Where the coupling parts the spins, a valley that is named for a point may lie beside it.", "The undoped crystal's own electrons and holes change the coefficient by 10 μV/K or more up to 10¹⁹ per cm³ at 900 K, and the second set's often at heavier doping and lower temperature too. Those values hang on the gap, and on giving electrons and holes the same relaxation time.", "The undoped values hang on the gap, and the coefficient above all on the assumption that electrons and holes have the same relaxation time. At 600 K they hold only for a perfect crystal, since a real one's defects can outnumber so few carriers. At 300 K the gap is too wide for the sums to give them.", "The highest power factor is sought among the dopings of 10¹⁷ to 10²¹ per cm³ that give the coefficient the carriers' own sign, and leave the Fermi level within 0.5 eV of the gap. At 300, 600 and 900 K it is still rising at one of those limits. At 300 K its coefficient is under 100 μV/K in size, so the carriers' own conduction of heat would leave a poor thermoelectric.", "The remaining notes are on the crystal's structure and ground state.", "The crystal's relaxation began in space group P2_1 with 6 atoms in the primitive cell, and ended within 0.03 Å of the higher symmetry of space group Pmn2_1.", "In r²SCAN, a gap as narrow as this crystal's is often half the real one, or less."]}, "run_times": {"this_property": ["r²SCAN+SOC single point with band energies, 6 runs (6 atoms, 200 k-points): from 12 s to 22 s (both of those: bands at 94 k-points) on 16 vCPUs (AMD EPYC), summing to 1.8 min.", "r²SCAN+SOC single point with band energies, 2 runs (6 atoms, 200 k-points): 24 s (bands at 6 k-points) and 26 s (bands at 16 k-points) on 4 vCPUs (AMD EPYC).", "Gaussian-process model of a hybrid's correction to the bands, 4 runs: 1 to 2 s each on 4 vCPUs, summing to 7 s.", "HSE06+SOC single point with band energies, 3 runs (6 atoms, 54 k-points, light settings): from 83 s to 93 s (both of those: bands at 20 k-points) on 16 vCPUs (AMD EPYC), summing to 4.4 min.", "BoltzTraP2, band interpolation and Boltzmann transport (6 atoms, 14 bands, 453 irreducible k-points): 36 s on 4 vCPUs (Intel Xeon).", "BoltzTraP2, band interpolation and search for valleys (6 atoms, 14 bands, 453 irreducible k-points): 29 s on 4 vCPUs (Intel Xeon).", "Together these used 1.8 vCPU-hours."]}}